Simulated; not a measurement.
{"subject": "Segregation of H as an interstitial to the coincidence interface of Si-terminated CoSi2(111) with N-terminated WC-type TaN(0001)", "series": ["Guests as interstitials at the coincidence interface of Si-terminated CoSi2(111) with N-terminated WC-type TaN(0001), in which the guest changes", "H as an interstitial at the interfaces of CoSi2 (fluorite), in which the other material or the faces that meet changes"], "method": "Plane-wave PAW r²SCAN, at a cutoff of 510 eV, with no spin–orbit coupling, zero-point energy or entropy. The periodic cell has 189 sites and one guest for every 0.86 nm² of the interface, 9.9 Å from its images. Its size is fixed, and its second interface, whose atoms are held, is 15.2 Å away across the CoSi2. The learned potential PET-MAD proposed forms at the interface from 66 starts. r²SCAN relaxed 6 of those forms, mostly the likeliest to be lowest. The perfect crystal, in a cell of 96 sites, was searched likewise. Throughout, the perfect crystal included, the guest is an added atom. It may prefer another sort of site, which isn't compared here. A guest beside a vacancy wasn't tried, and a large one may lie lower there. Nor was it tried on the sites of the TaN or inside that, where it may lie lower. Relaxations ran to 0.015 eV/Å, looser than the program's default, on 4 k-points with a Gaussian smearing of 0.25 eV. Each energy is a single point on 28 k-points, at a smearing of 0.15 eV, with a search for lower electronic states, extrapolated to no smearing. In those the program solves a few k-points and interpolates to the rest, which isn't its default, and the search's trials take a coarser mesh. The other cells' meshes are about as dense. The other methods are such single points on r²SCAN's lowest structures, scaled to their own volume of CoSi2: PBEsol (480 eV, lengths × 0.9993) and RPBE (480 eV, lengths × 1.0144). Neighbours are an element's atoms up to 1.25 times as far as its nearest. A segregation energy is a form's energy less that of the guest's lowest form in the perfect crystal, so a negative one means that the interface binds it. Whether the guest would dissolve or precipitate isn't tested.", "known_errors": "In our tests on 6 cases at interfaces, twice the area moved the lowest segregation energy by 0.04 eV on average (8% of the mean size, and at most 0.11 eV), and the change in the work of separation by 0.07 eV on average (8% of the mean size, and at most 0.18 eV). Harder searches on other potentials found a form over 0.05 eV lower, in the bulk or at the interface, in none of 20 random cases, and on the faces in 4 of 20. None of those tests had a compound wire or SiO2. An added guest in a conducting compound has many forms. ", "lab_check": "Too few measurements could be compared to pass or fail our segregation energies at interfaces. Against the only one, a loosely measured enthalpy at Al's interface with Al₂O₃, r²SCAN bound the guest too weakly, by 57% of the measured size.", "clean_interface": {"method": "r²SCAN", "surface_cells_of_wire_and_partner": [7, 12], "angle_between_their_shortest_lattice_vectors_deg": 10.9, "wire_strain_percent": 0, "partner_principal_strains_percent": [-2.2, -2.2], "wire_thickness_A": 15.2, "partner_thickness_A": 9.9, "wire_atoms_in_a_full_layer": 21, "wire_atoms_added_at_the_interface": 0, "wires_outer_layers": [{"atoms": 21, "spacing_from_the_partners_first_layer_A": 2.14}], "pairs_across_the_interface": {"Co-N": {"shortest_A": 2.03, "within_2.36_A": {"pairs_per_nm2": 7.0, "mean_A": 2.12}}, "Co-Ta": {"shortest_A": 3.08, "within_3.55_A": {"pairs_per_nm2": 3.5, "mean_A": 3.29}}, "Si-N": {"shortest_A": 1.7, "within_2.18_A": {"pairs_per_nm2": 14.0, "mean_A": 1.8}}, "Si-Ta": {"shortest_A": 2.53, "within_3.37_A": {"pairs_per_nm2": 12.8, "mean_A": 3.0}}}, "a_layer_of_the_wire": "It has 3 planes, over which its values are means. The outermost plane is 1.38 Å from the partner's first layer.", "work_of_parting_one_layer_within_the_wire_J_m2": 3.07, "found_by": "learned potentials' searches over translations and the number of the wire's formula units, with the lowest forms relaxed in r²SCAN. The orientation and termination were chosen, and the interface was kept sharp."}, "in_the_perfect_crystal": [{"form": "interstitial", "r²SCAN": {"nearest_site_of_the_clean_cell_A": 1.56, "guest_to_neighbours_A": {"Co": [1.45], "Si": [1.99, 1.99, 2.0, 2.0]}, "guest_Voronoi_volume_A3": 8.6, "largest_move_of_the_host_A": 0.11, "guest_Bader_charge_e": -0.3}}], "at_the_interface": [{"form": "interstitial, on the plane", "such_places_per_nm2": 1.17, "r²SCAN": {"nearest_site_of_the_clean_cell_A": 0.82, "guest_to_neighbours_A": {"N": [1.02]}, "guest_Voronoi_volume_A3": 8.3, "largest_move_of_the_host_A": 0.45, "guest_Bader_charge_e": 0.33, "segregation_energy_eV": -0.91}}, {"form": "interstitial, on the plane", "such_places_per_nm2": 1.17, "r²SCAN": {"nearest_site_of_the_clean_cell_A": 0.97, "guest_to_neighbours_A": {"N": [1.02]}, "guest_Voronoi_volume_A3": 8.5, "largest_move_of_the_host_A": 0.64, "guest_Bader_charge_e": 0.36, "segregation_energy_eV": -0.85}}, {"form": "interstitial, on the plane", "such_places_per_nm2": 1.17, "r²SCAN": {"nearest_site_of_the_clean_cell_A": 0.83, "guest_to_neighbours_A": {"N": [1.02]}, "guest_Voronoi_volume_A3": 8.5, "largest_move_of_the_host_A": 0.73, "guest_Bader_charge_e": 0.34, "segregation_energy_eV": -0.72}}, {"form": "interstitial, 0.6 Å from the plane", "such_places_per_nm2": 1.17, "r²SCAN": {"nearest_site_of_the_clean_cell_A": 1.49, "guest_to_neighbours_A": {"Co": [1.47], "Si": [1.74, 2.11], "N": [2.03, 2.09, 2.38]}, "guest_Voronoi_volume_A3": 7.6, "largest_move_of_the_host_A": 0.07, "guest_Bader_charge_e": -0.36, "segregation_energy_eV": -0.46}}, {"form": "interstitial, 1.6 Å from the plane", "such_places_per_nm2": 1.17, "r²SCAN": {"nearest_site_of_the_clean_cell_A": 1.51, "guest_to_neighbours_A": {"Co": [1.54], "Si": [1.67, 1.85]}, "guest_Voronoi_volume_A3": 9.0, "largest_move_of_the_host_A": 0.2, "guest_Bader_charge_e": -0.61, "segregation_energy_eV": -0.33}}, {"form": "interstitial, 1.5 Å from the plane", "such_places_per_nm2": 1.17, "r²SCAN": {"nearest_site_of_the_clean_cell_A": 1.37, "guest_to_neighbours_A": {"Co": [1.69, 1.77], "Si": [1.69, 1.85]}, "guest_Voronoi_volume_A3": 8.8, "largest_move_of_the_host_A": 0.58, "guest_Bader_charge_e": -0.51, "segregation_energy_eV": -0.11}}], "lowest_form": {"segregation_energy_eV": {"r²SCAN": -0.91, "PBEsol": -0.78, "RPBE": -0.98}, "agreement": "The methods agree on the sign. In r²SCAN, PBEsol and RPBE the interface binds the guest. They span 0.20 eV, or 20% of the largest."}, "cohesion": {"method": "The cell is parted between its two materials by 13 Å of vacuum, with a dipole correction, and relaxed. The change in the work of separation is the guest's energy on the faces less that in its lowest form at the interface (Rice and Wang's measure), so a positive one strengthens it and a negative one embrittles it. This is ideal brittle parting, with no plasticity, and it matters only as far as the guest gathers there. r²SCAN relaxed 3 of the potential's forms on the faces. The two materials stay joined at the cell's second interface.", "lab_check": "This sort missed its lab check, of the sign of a guest's effect on adhesion. With the guest in the lowest form that counted on either face, r²SCAN (in some cases r²SCAN+rVV10) had the right sign in 12 of 13 cases where it lowers a measured adhesion, and in 6 of 11 where it raises one (3 of 11 before we found values on oxides' faces unsound, and stopped counting them). With the guest kept on the wire's face those were 9 of 13 and 9 of 11. Most of the measurements are loose, and a bare face can be far more reactive than a real one.", "doubts": ["Some of these results are doubtful; see the notes after them."], "with_the_guest_on_the_face_of_the_wire": {"form": "added, 0.9 Å beyond the outermost plane of the face of CoSi2", "r²SCAN": {"guest_to_neighbours_A": {"Co": [1.59], "Si": [1.72]}, "largest_move_of_the_host_A": 0.11, "guest_Bader_charge_e": -0.45, "change_in_work_function_eV": -0.09, "segregation_energy_eV": -1.45}, "change_in_work_of_separation_eV_per_guest": {"r²SCAN": -0.54, "PBEsol": -0.51, "RPBE": -0.3}, "at_this_coverage": {"r²SCAN": {"J_m2": -0.1, "percent_of_the_clean_work": -3.2}}, "agreement": "The methods agree on the sign. In r²SCAN, PBEsol and RPBE it lowers the work of this parting, which isn't the easiest. They span 0.24 eV, or 44% of the largest."}, "with_the_guest_on_the_face_of_the_other_material": {"form": "added, 1.1 Å beyond the outermost plane of the face of TaN", "r²SCAN": {"guest_to_neighbours_A": {"N": [1.01]}, "largest_move_of_the_host_A": 0.11, "guest_Bader_charge_e": 0.44, "change_in_work_function_eV": -0.39, "segregation_energy_eV": -2.21}, "change_in_work_of_separation_eV_per_guest": {"r²SCAN": -1.31, "PBEsol": -1.29, "RPBE": -1.08}, "at_this_coverage": {"r²SCAN": {"J_m2": -0.25, "percent_of_the_clean_work": -7.8}}, "agreement": "The methods agree on the sign. In r²SCAN, PBEsol and RPBE it lowers the work of separation of the interface. They span 0.23 eV, or 18% of the largest."}, "notes_on_the_results": {"doubts": ["The clean CoSi2 parts more easily within itself, so this isn't where the joint would break, and its own atoms may also gain by staying on the other face.", "So its faces are metastable, and the value of a guest that disturbs them is unsure by up to about 1.6 eV."]}}, "structure": {"about": "The lowest form at the interface, relaxed in r²SCAN, in Å, from the guest outwards. The interface is normal to z.", "cell": [[9.396, 3.255, 0.0], [-7.517, 6.51, 0.0], [-0.775, 0.227, 25.058]], "atoms": "H 0.00 0.00 0.00; N -0.08 -0.08 1.01; Si 0.48 -0.12 -2.06; Co -1.33 -1.39 -1.14; Si -1.96 1.34 -0.35; Co 0.36 2.15 -1.01; Si 2.42 0.86 -0.43; Ta 1.50 0.46 2.19; N 1.77 1.98 0.76; Ta -0.41 -1.72 2.14; N -1.04 2.48 0.71; Ta -1.30 1.01 2.24; Si 0.60 -2.63 -0.84; N 2.72 -0.53 0.70; N -2.81 0.52 0.91; N 0.85 -2.78 0.84; Co 2.41 -1.24 -1.37; N -2.00 -2.17 0.74; N -0.06 -0.08 3.65; Si -3.23 -0.38 -1.97; Ta 0.56 3.15 2.08; Ta 2.44 -2.20 2.08; Si -1.35 -1.12 -3.52; Ta -3.20 -1.10 2.15; Si -1.41 3.13 -2.23; Si 0.51 2.14 -3.54; Si 2.35 2.92 -2.01; Si -1.52 -3.37 -2.15; Co -3.36 1.84 -1.94; Si -3.42 -2.63 -0.19; Co 0.50 0.01 -4.33; Si 0.58 4.39 -0.80; Si 2.40 -1.10 -3.68; N 1.82 2.11 3.59; N 2.76 -0.61 3.59; N -0.99 2.67 3.60; N 0.88 -2.78 3.58; N -1.96 -2.23 3.61; N -2.89 0.50 3.64; Si 2.35 -3.35 -2.40; Ta 3.39 2.65 2.06; Si 4.24 -0.14 -2.22; Ta 4.32 -0.06 2.08; Co 4.26 1.88 -1.23; Ta -2.21 3.77 2.06; Ta -4.12 1.61 2.12; N 0.87 4.79 0.84; Si 4.08 -2.73 -0.80; N 4.71 1.54 0.72; N 3.73 -3.24 0.82; Ta 1.50 0.49 5.05; Ta -0.39 -1.70 5.03; Co -3.23 0.05 -4.24; Ta -1.32 1.03 5.07; Si -5.27 0.98 -0.89; Si -1.32 1.06 -5.21; Co -1.39 -3.24 -4.41; Si -3.21 2.30 -4.04; Si 0.48 -2.08 -5.26; Co -1.25 3.26 -4.49; N 5.63 -1.02 0.69; N -5.63 1.05 0.80; Si 2.40 1.11 -5.15; Co 2.41 3.29 -4.27; Si 0.60 -4.23 -4.09; Ta 0.56 3.20 5.03; Ta 2.43 -2.23 5.00; N 0.88 4.80 3.57; N 4.63 1.58 3.58; Ta -3.21 -1.13 5.04; N -3.81 3.22 3.56; Co 2.44 -3.16 -4.68; Co 4.30 0.01 -4.45; Co 5.93 -1.33 -1.28; Si -5.11 -1.14 -3.57; Si -3.23 -2.12 -5.18; N -0.06 -0.06 6.47; Ta 4.32 -0.05 4.99; Ta 3.38 2.67 5.02; Ta -2.26 3.74 4.99; Ta -4.15 1.58 5.04; N 5.58 -1.14 3.56; Si 0.58 0.01 -6.70; N -5.70 1.02 3.57; Si 0.56 4.35 -5.27; N 2.75 -0.60 6.44; N -1.01 2.65 6.46; N 1.81 2.11 6.48; N 0.86 -2.78 6.45; N -1.96 -2.23 6.46; N -2.89 0.51 6.49; Si 4.38 -2.11 -5.32; Si 6.13 -1.13 -3.65; Si -5.08 1.05 -5.26; Si -3.18 0.00 -6.67; Ta 7.16 -0.61 2.11; Ta -6.95 2.09 2.09; Co -7.05 1.92 -1.99; Si -1.30 -3.24 -6.74; Si -1.26 3.28 -6.79; Co -1.31 1.07 -7.48; Si 2.47 3.26 -6.68; Co 0.59 -2.17 -7.53; Co 2.46 1.10 -7.44; Si 2.51 -3.24 -6.91; Si 4.36 0.01 -6.76; Ta -0.39 -1.69 7.88; N 0.85 4.82 6.47; Ta 1.51 0.44 7.97; Ta -1.32 1.00 7.96; N -3.84 3.21 6.43; N -4.76 -1.66 6.45; Co -3.16 -2.14 -7.49; Si -1.28 -1.07 -8.27; Si 0.58 2.17 -8.22; Ta 2.39 -2.21 7.91; N 5.57 -1.14 6.41; Ta 0.53 3.16 7.96; Ta -3.17 -1.11 7.96; Si 2.48 -1.07 -8.27; N -5.72 1.04 6.48; Co 0.63 4.37 -7.54; Ta 7.14 -0.60 5.02; Ta -6.96 2.10 5.02; Ta 4.33 -0.02 7.85; Ta -2.26 3.72 7.86; Co 4.40 -2.15 -7.59; Co -5.04 1.07 -7.53; Ta -4.15 1.62 7.98; Si -3.14 2.17 -8.32; N -0.05 -0.14 9.33; Si 0.62 -4.34 -8.36; N 1.82 2.09 9.21; Si -5.04 -1.10 -8.25; N 2.89 -0.59 9.28; N -1.89 -2.23 9.29; N 0.85 -2.73 9.31; N -1.13 2.64 9.32; N -2.90 0.55 9.36; Si -1.27 1.08 -9.77; Ta -6.02 -0.59 7.95; Si 0.64 -2.20 -9.82; Si 2.52 1.04 -9.73; N 0.79 4.76 9.22; N -4.73 -1.69 9.18; Si 6.27 -1.05 -8.33; Si -3.08 -2.16 -9.80; N -3.86 3.32 9.23; Si -0.23 -1.76 10.39; Ta 7.10 -0.60 7.95; Co -1.20 -1.09 -10.57; N 5.48 -1.18 9.13; Co 0.60 2.15 -10.50; Si 0.62 4.39 -9.82; Si -1.86 1.43 10.54; Ta -7.01 2.12 7.97; N -5.73 1.05 9.22; Co 2.51 -1.10 -10.57; Si 4.43 -2.15 -9.86; Si 4.10 -1.70 10.11; Si -4.95 1.11 -9.81; Si 1.81 1.71 10.88; Co -3.09 2.20 -10.65; Co -0.02 0.29 11.32; Si 0.67 0.03 -11.34; Co 0.68 -4.35 -10.74; Si -4.09 -1.87 10.76; Co 1.80 -2.89 11.18; Si 2.49 3.17 -10.98; Co -4.97 -1.11 -10.55; Si -3.07 0.02 -11.33; Co -2.05 -2.78 11.23; Si 0.17 4.67 10.83; Co 3.41 0.14 11.36; Si -1.20 3.29 -11.41; Si -1.23 -3.20 -11.45; Co -1.76 3.54 11.37; Co -3.73 0.25 11.46; Si 2.59 -3.24 -11.45; Si 4.38 -0.01 -11.39; Si -5.71 1.31 10.91; Si -1.88 -0.73 12.25; Si 1.70 -0.88 12.28; Co 6.30 -1.04 -10.68; Si -0.03 2.42 12.29; Si -0.08 -3.79 12.08; Co 1.88 3.73 11.98; Si -3.78 2.51 12.10; Si 5.53 -0.79 12.10; Si -5.66 -0.84 12.26"}, "run_times": ["relaxations with the learned potential PET-MAD, which propose the guest's sites, 4 runs (96 to 189 atoms): 178 to 765 s each on 16 vCPUs (AMD EPYC).", "r²SCAN relaxation, 13 runs (96 to 190 atoms): 70 to 2,121 s each on 8 vCPUs (AMD EPYC, Intel Xeon).", "r²SCAN single point, with a search for lower electronic states, in the DFT code, 2 runs (96 to 97 atoms): 477 to 479 s each on 8 vCPUs (AMD EPYC).", "PBEsol stresses of the perfect crystal, for its lattice, in the DFT code (3 atoms): 6 s on 16 vCPUs (AMD EPYC).", "PBEsol single point, with a search for lower electronic states, in the DFT code, 2 runs (96 to 97 atoms): 230 to 275 s each on 8 vCPUs (AMD EPYC).", "RPBE stresses of the perfect crystal, for its lattice, in the DFT code (3 atoms): 6 s on 16 vCPUs (AMD EPYC).", "RPBE single point, with a search for lower electronic states, in the DFT code, 2 runs (96 to 97 atoms): 225 to 246 s each on 8 vCPUs (AMD EPYC).", "r²SCAN single point, with a search for lower electronic states, in the DFT code, 9 runs (189 to 190 atoms): 1,247 to 5,681 s each on 16 vCPUs (AMD EPYC, Intel Xeon).", "PBEsol single point, with a search for lower electronic states, in the DFT code, 3 runs (190 atoms): 481 to 1,848 s each on 16 vCPUs (AMD EPYC, Intel Xeon).", "PBEsol single point, with a search for lower electronic states, in the DFT code, 2 runs (189 atoms): 30 to 63 s each on one H200.", "RPBE single point, with a search for lower electronic states, in the DFT code, 3 runs (190 atoms): 711 to 1,750 s each on 16 vCPUs (AMD EPYC, Intel Xeon).", "RPBE single point, with a search for lower electronic states, in the DFT code, 2 runs (189 atoms): 41 to 115 s each on one H200.", "r²SCAN relaxation (189 atoms): 17 s on one H200.", "r²SCAN relaxation, 4 runs (189 to 190 atoms): 385 to 735 s each on 16 vCPUs (AMD EPYC, Intel Xeon).", "r²SCAN single point, with a search for lower electronic states, in the DFT code (189 atoms): 285 s on one H200."]}